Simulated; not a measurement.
{"formula": "La2Pd4Ge3Sb", "space_group": "P-4m2", "property": "optical response and colour of a metal", "method": {"name": "r²SCAN", "program": "dft", "known_error": "In our tests on 21 metals, its reflectance near 633 nm missed the measured one by 4 percentage points in the median, but by 19 to 28 in copper, TiN and AuAl₂, and in an earlier test by 38 in VN."}, "notes": ["The spectrum is that of independent particles, without local fields or spin–orbit coupling. The free electrons' damping isn't calculated, but taken as 0.1 eV. The transitions between bands are smeared by 0.1 eV, and their lifetimes, which would smooth peaks and dips, are left out.", "A reflectance is a flat surface's at normal incidence, and the colour is that of its mirror reflection in daylight. They and ε are means over polarisations. The film is free-standing and has that mean ε, and the sunlight is AM1.5G. The sphere is far smaller than the wavelength, and a value for a range is a mean over photon energy. The dip is the lowest clear local minimum from 390 to 750 nm, and its place is only rough.", "r²SCAN misplaces the f levels of La, so the transitions from or to them are unreliable.", "The lowest plasmon is taken as the first energy at which ε₁ rises through zero with an ε₂ under 2, or under 5 if that zero is sharp. The strongest peak of energy loss can lie far higher. Over 8 eV ε₁ often grazes zero, so the plasmon can be many eV wide, and another zero could have counted. Its energy hasn't been tested against measurement."], "values": {"unscreened_plasma_energy_of_free_electrons_eV": 4.29, "least_unscreened_plasma_energy_over_polarisations_eV": 2.94, "polarisation_of_plasmon_and_onset": "across c", "lowest_plasmon_eV": 12.51, "interband_onset_eV": null, "reflectance_percent": {"450 nm": 38, "550 nm": 50, "633 nm": 49, "650 nm": 51}, "permittivity_at_633_nm": {"ε1": -1.7, "ε2": 13}, "dip_in_reflectance": {"wavelength_nm": 420, "reflectance_percent": 34}, "interband_ε2": {"0.5 eV": 62, "0.75 eV": 39, "1 eV": 27, "1.25 eV": 20, "1.5 eV": 17, "2 eV": 12, "3 eV": 8.0, "5 eV": 7.9}, "plasmonic_quality_−ε1/ε2_at_633_nm": 0.14, "colour_CIELAB": {"L*": 75, "a*": -5, "b*": 10, "C*": 12}, "sunlight_absorbed_by_an_opaque_piece_percent": 42, "daylight_through_a_10_nm_film_percent": 34, "width_of_hyperbolic_range_eV": 0.0, "absorption_of_a_small_sphere_in_water_um2_per_um3": {"400 to 700 nm": 23, "700 to 1350 nm": 7.2}, "mean_interband_ε2_from_800_to_2500_nm": 30}, "structure": {"cell": {"a": 4.436, "c": 10.359}, "sites": [["La", "2g", 0, 0.5, 0.2402], ["Pd", "1a", 0, 0, 0], ["Pd", "1b", 0.5, 0.5, 0], ["Pd", "2g", 0, 0.5, 0.6383], ["Ge", "1c", 0.5, 0.5, 0.5], ["Ge", "2g", 0, 0.5, 0.8776], ["Sb", "1d", 0, 0, 0.5]], "relaxed_in": "r²SCAN", "starting_structure": "a calculated one from the Alexandria database"}, "ground_state": {"method": "r²SCAN", "program": "dft", "energy_above_hull_meV_per_atom": 51, "magnetic_order": "none"}, "notes_on_the_results": {"notes": ["The free electrons' plasma energy is 4.29 eV (4.8 across c and 2.9 along c). The plasmon is given for light polarised across c, where the crystal conducts best. That polarisation's ε₁ first rises through zero at 2.82 eV, but with an ε₂ of 7.2 that is too damped to count as a plasmon. The lowest zero that is sharp, or has little loss, is the plasmon at 12.51 eV.", "Up to 8 eV, the mean ε₂ of the transitions between bands has a local peak of 10 at 3.6 eV. For light polarised across c, the ε₂ of the transitions between bands is already over 1 at 0.3 eV, the lowest energy that is looked at, so no onset is given. A clear window, in which it stays under 1 just above the plasmon, is looked for only where the plasmon lies under 5 eV.", "Between 0.5 and 5 eV, a small sphere of it in water absorbs with its most prominent peak at 2.72 eV, where its cross-section for each volume is 32 μm² per μm³ and ε is −1.4 + 7.4i for the polarisation that absorbs most. By 5 eV that cross-section has risen further, to 56. The sphere's plasmon needs ε₁ near −3.5 and a small ε₂.", "From 2.07 eV to 2.81 eV, ε₁ is negative for one polarisation and positive for another, and that is the widest of several such stretches. But to count as hyperbolic it has to be larger in size than ε₂ in both, and no such range is 0.05 eV wide. Within that stretch it comes nearest at 2.69 eV, where ε is −1.9 + 7.7i across c and 1.9 + 8.4i along c."]}, "run_times": {"this_property": ["r²SCAN single point with independent-particle optics (10 atoms, 294 k-points, 147-point k-mesh for the optics, 181 bands, k·p interpolation between the k-points): 2.1 min on 4 vCPUs (AMD EPYC)."]}}